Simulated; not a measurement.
{"formula": "RhV3O9", "space_group": "C2/c", "property": "relaxed structure and formation energy", "method": {"name": "r²SCAN", "program": "dft", "known_error": "On oxides and halides in our tests, it missed measured formation enthalpies by 0.07 eV per atom and volumes by 1% on average. Its competing phases and elements may have used any of our builds. Put on one zero, their energies agreed within 0.13 meV per atom in nine of ten, but about one magnetic run in fifty ended in another state."}, "notes": ["A learned potential took the relaxation's first steps, and DFT finished it. No distortion of lower symmetry was looked for, except any that an order of spins or orbitals brings, so the crystal may be unstable against one.", "The hull is built from a list of measured and predicted phases of these elements, in the same method. Most of those were relaxed by a learned potential and then loosely by DFT, which in a few left the potential's cell as it was.", "In our tests the cohesive energies of 22 transition metals missed by 0.4 eV per atom on average, and a compound carries its elements' errors in proportion.", "A label such as V1 counts that element's sites, in the structure's order.", "The formation energy is relative to fcc Rh, bcc V and O₂ molecules.", "Our list of phases has no other structure of this formula, so none was compared."], "caution": "Some of these results are doubtful; see the notes after them.", "values": {"formation_energy_eV_per_atom": -2.187, "energy_above_hull_meV_per_atom": 5, "cohesive_energy_eV_per_atom": 5.65, "band_gap_eV": 0.97, "gap_is_direct": false, "least_direct_gap_eV": 1.03, "density_g_per_cm3": 3.39, "volume_Å3_per_atom": 15.08, "magnetic_order": "none", "dimensions_of_bonding": 3, "is_polar": false, "nearest_neighbours_Å": {"V–O": 1.66, "Rh–O": 1.98}, "neighbours": {"Rh": "6 O (4 at 1.98 and 2 at 1.99 Å) [RhO₆ octahedron]", "V1 and V2": "4 O at 1.66 to 1.77 Å [VO₄ tetrahedron, angles 105 to 112°]", "O1": "2 V at 1.76 Å (180° apart)", "O2": "2 V at 1.76 and 1.77 Å (151° apart)", "O3, O4 and O5": "1 V at 1.66 to 1.67 Å and 1 Rh at 1.98 to 1.99 Å (V–O–Rh 133 to 153°)"}, "shortest_distances_of_other_pairs_Å": {"Rh–V": 3.36, "V–V": 3.41}, "lowest_mixture_of_other_formulas": [{"formula": "V2O5", "space_group": "P4/n", "share_of_atoms": 0.538, "formation_energy_eV_per_atom": -2.478, "structure_is_from": "our own calculations"}, {"formula": "RhVO4", "space_group": "Cmcm", "share_of_atoms": 0.462, "formation_energy_eV_per_atom": -1.857, "structure_is_from": "our own calculations"}], "energy_above_that_mixture_meV_per_atom": 5}, "structure": {"cell": {"a": 13.935, "b": 6.967, "c": 9.969, "beta": 125.88}, "sites": [["Rh", "4c", 0.25, 0.25, 0], ["V", "4e", 0, 0.4777, 0.25], ["V", "8f", 0.1231, 0.101, 0.1824], ["O", "4a", 0, 0, 0], ["O", "8f", 0.075, 0.3292, 0.1974], ["O", "8f", 0.1002, 0.3889, 0.9119], ["O", "8f", 0.1611, 0.0361, 0.8431], ["O", "8f", 0.2353, 0.1239, 0.1666]], "relaxed_in": "r²SCAN", "before_relaxation": {"source": "a calculated one from the Alexandria database", "space_group": "C2/c", "cell": {"a": 14.265, "b": 7.086, "c": 10.207, "beta": 126.05}, "sites": [["Rh", "4c", 0.25, 0.25, 0], ["V", "4e", 0, 0.4765, 0.25], ["V", "8f", 0.1229, 0.1002, 0.1817], ["O", "4a", 0, 0, 0], ["O", "8f", 0.0731, 0.3274, 0.1954], ["O", "8f", 0.1023, 0.3906, 0.9113], ["O", "8f", 0.1617, 0.0384, 0.8426], ["O", "8f", 0.2331, 0.1253, 0.1625]]}}, "notes_on_the_results": {"notes": ["Through its 6 O, Rh shares corners with 6 V. Through its 4 O, each V shares corners with 2 Rh and 2 V (V–O–V 151 to 180°).", "The V₂O₅ in the mixture lies 12 meV per atom below a measured form, which is in space group Pmmn (COD 2020756).", "No lower state came from starting with parallel or opposed spins.", "The band gap is indirect, from the zone-boundary point k = (0.5, 0.5, −0.5) to Γ. The least direct gap lies at Γ. Here k is in the reciprocal axes of the conventional cell.", "In our tests on compounds of Rh, Ir, Pd, Pt or Au with oxygen or a halogen, so narrow a gap in r²SCAN was typically 45 to 65% narrower than HSE06's, which may itself be too wide."]}, "run_times": {"relaxation_and_ground_state": ["The learned potential PET-OMat, first guess at the structure, which DFT may not use (26 atoms): 13 s on 4 vCPUs (AMD EPYC).", "r²SCAN single point, 5 runs (26 atoms): from 9 s (36 k-points, spin-polarised, light settings) to 16 s (108 k-points) on 16 vCPUs, summing to 67 s.", "r²SCAN single point (26 atoms, 36 k-points, light settings): 15 s on 4 vCPUs (AMD EPYC).", "r²SCAN relaxation (26 atoms, 48 k-points, 6 steps): 13 s on 16 vCPUs (AMD EPYC).", "r²SCAN single point with band energies, 2 runs (26 atoms, 60 k-points): 10 s (bands at 21 k-points) and 22 s (bands at 107 k-points) on 16 vCPUs (AMD EPYC).", "Together these used 32 vCPU-minutes."]}}